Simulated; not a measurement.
{"title": "HCl breaking the last Si–Ge back bond of (*Ge)SiF₃, on Ge(111), with one H on each top Ge atom", "sort": "cleavage of the last back bond", "process": "chemical etching, by neutral molecules or atoms in a vacuum, with no ions, light or solvent", "equation": "(*Ge)SiF₃ + HCl(g) → *GeH + SiClF₃(g)", "notation": "A star marks an atom that is bound to the rest of the solid, a dot a dangling bond, and (g) one molecule or atom in the gas.", "surface": "Ge(111), with one H on each top Ge atom. In place of one H, a further Si atom with F, F and F was bound to the surface.", "molecules": ["HCl, hydrogen chloride"], "series": [{"series": "A molecule breaks one of a surface atom's bonds (the proton's relay: none; the surface: Ge(111), with one H on each top Ge atom; the site: 1; the bond: to *Ge (a back bond); the atom's end groups: F₃; the atom's bonds to the solid: 1; the added atom: Si)", "what_changes": "the etchant", "here": "HCl"}, {"series": "A molecule breaks one of a surface atom's bonds (the etchant: HCl; the proton's relay: none; the surface: Ge(111), with one H on each top Ge atom; the site: 1; the bond: to *Ge (a back bond); the atom's bonds to the solid: 1; the added atom: Si)", "what_changes": "the atom's end groups", "here": "F₃"}], "method": {"slab": "The slab was cut from the bulk crystal, with 3 bilayers and an H-capped back. The lowest bilayer and its H are held. For this record DFT relaxed all but the 27 held atoms of the slab's 75 (Ge₅₄SiH₁₇F₃), in a periodic cell of 12.00 by 12.00 Å at 120° (1.25 nm²) that is 27.5 Å high. The cell's sides and the held atoms' places were set beforehand, with our DFT code, another plane-wave PAW code.", "dft": "Plane-wave PAW DFT in VASP 6.6.1, with a cutoff of 500 eV, a 2×2 mesh of k-points shifted from Γ by 0.5 and 0.5 of a step, Gaussian smearing of 0.01 eV and a dipole correction. Each gas is one molecule in a box, at the same cutoff. The PAW datasets are VASP's Cl_h, F_GW_new, Ge_GW, Ge_d, H_GW and Si, whose projectors are applied in real space on slabs. Of an element's two, the one with the d shell as valence is for its atoms in the bonds that the search named, those that leave, those bound to N, O or F before the step, and a gas's. Structures were converged on r²SCAN+rVV10's own forces, to 0.045 eV/Å unless a doubt says otherwise, by our optimiser, in which a learned potential only chooses the next point. Each energy is then a single point from a fresh start, with its total moment held at a whole number. Where a closed shell on a slab had orbitals that polarise easily, or a narrow gap, a start with opposed moments was tried too, and a triplet if that won, if the gap was narrow or, in r²SCAN+rVV10, if one atom had filled and empty levels close together. A molecule with a small gap was tried at other total moments. Other methods began from r²SCAN+rVV10's moments, and on a slab kept an open shell's total. The lowest state is given, and that search can miss a lower one. The values in HSE06-D3(BJ), rev-vdW-DF2 and RPBE are such single points on r²SCAN+rVV10's structures, and not those methods' own minima or saddles. RPBE has no dispersion term, so can put a state that dispersion binds, as it does a large adsorbed molecule, far too high. Short launches in RPBE start each run, seed its spins, and print the charges of r²SCAN+rVV10's orbitals, which they then hold still. Their energies and forces, of which VASP can warn, aren't used. HSE06's exact exchange is on VASP's coarser grid (PRECFOCK = Fast), which by an estimate puts about 1% of such cases off by 0.02 to 0.05 eV, or over 10% of a small value.", "search": "Paths were searched with the potential PET-MAD (PET-MAD-S 1.6, learned from r²SCAN without spin), with D3(BJ) added. From 1 choice of reacting atoms it relaxed 99 poses with the bonds half made, tried to climb from 5 of them to saddles, and drove the bonds from 10 other starts, and found 15 paths, repeats included. 4 of the lowest paths were then tried in DFT. The record gives one that runs downhill from the gas if there is one, and otherwise the lowest, preferring those without side reactions. Each saddle has a negative curvature in DFT, and was followed down on both sides. A lower path, or another reaction altogether, may exist. Any barrier between the gas and the path's start wasn't searched for in DFT. Beside those counts, a second search from 24 new starts, with another learned potential, offered DFT two further paths. The path that is given came from it. The lowest product was also sought by a second search, from new starts.", "clusters": "A value “on a cluster” is the slab's in HSE06-D3(BJ), plus the named method's less HSE06-D3(BJ)'s on H10ClF3Ge4Si, which is cut from each structure around the reacting atoms, with H on its 9 cut bonds. A gas is its own cluster. Those runs are PySCF's, all-electron and scalar-relativistic (X2C), with density fitting and no counterpoise correction. The functionals are in x2c-TZVPPall with added diffuse functions, and the VV10 and rVV10 terms are evaluated on densities that were converged without them. Whatever the cluster leaves out, such as most of a molecule's binding by dispersion, stays the hybrid's. As a test of the cut, the change from r²SCAN+rVV10 to HSE06-D3(BJ) in the barrier differs by 0.02 eV between cluster and slab, or 2% of that value. In six steps of deposition, ωB97M-V's values on a cluster lay a mean 0.07 eV (6%) from its values on the whole slab in our DFT code, mostly binding more, and 0.19 eV (25%) for one adsorption.", "zero_point_terms": "They are harmonic, from the vibrations of 10 atoms at and around the reacting bonds, with all the others held. DFT's are from central differences of 0.03 Å, which soften the turning of an X–H, so that a free H₂'s or HF's reads up to about 200i cm⁻¹. "}, "known_errors": ["Where 17 saddles from the same search were set against experiments, mostly for small molecules on silicon and metals, r²SCAN+rVV10's energy from the gas was off by 0.38 eV on average (70% of their mean size), and too low in 16. Against seven measured activation energies of eliminations from silanes, halodisilanes and germanes in the gas, r²SCAN+rVV10 with zero-point terms was off by 0.18 eV on average (8%), and missed our mark on the changes between like reactions (0.28 eV off, or about 100% of their mean size). On those molecules ωB97M-V (7%) and CCSD(T) (5%) met our marks. The highest step of one atom's removal didn't predict the measured activation energies of eight whole etches of Si and SiO₂, and missed our mark. Three of those, all by halogens or their atoms, had a stage for which no path to a stable product was found, and the other five were off by 0.8 eV on average (about 80%). These checks, and any counts of repeated searches, are from calculations in our DFT code, another code. The quickest 26 of 28 steps that were searched afresh in both codes had the same sort of outcome, though in one a search found only a part of the path. Their r²SCAN+rVV10 barriers and other energies differed by a mean 0.018 eV (under 2%), and by at most 0.05 eV but for two reaction energies (0.13 and 0.28 eV), whose searches probably found different products. The other 2 weren't compared.", "In a random 44 steps with a whole barrier, a harder search from another seed moved that by a mean 0.04 eV (3%), and lowered no highest saddle by over 0.05 eV, but in two it found only a barrier 0.3 or 0.5 eV (5 or 48%) higher. Of eight with a partial or stray path, it lowered one by 1.05 eV (75% of those barriers' mean). Of 11 with no barrier, it gave a saddle in one. ", "Energies are electronic ones, extrapolated to no smearing, with no zero-point, thermal or entropy terms and no spin–orbit coupling. They hold for this slab and coverage, and the slab's size wasn't varied for this case."], "reacting_bonds": {"mechanism_searched": "The reacting Si atom gains Cl, and the Ge atom from which it parts gains H.", "site_and_mechanism": "directly", "bonds_to_form": ["Si72–Cl76", "Ge46–H77"], "bonds_to_break": ["Cl76–H77", "Si72–Ge46"]}, "outcome": "One saddle was found on the path.", "values": [{"quantity": "barrier", "definition": "The energy of the saddle less that of the path's start.", "eV": {"r²SCAN+rVV10": 1.44, "HSE06-D3(BJ)": 1.64, "rev-vdW-DF2": 1.43, "RPBE": 1.74, "ωB97M-V on a cluster": 1.82}, "agreement": "The slab's 3 methods with dispersion span 0.21 eV, or 15% of r²SCAN+rVV10's value.", "zero_point_term_to_add_eV": {"r²SCAN+rVV10": -0.05}}, {"quantity": "saddle's energy from the gas", "definition": "The energy of the saddle less that of the reactants apart. It's negative where the saddle lies below the gas's level.", "eV": {"r²SCAN+rVV10": 1.25, "HSE06-D3(BJ)": 1.41, "rev-vdW-DF2": 1.25, "RPBE": 1.79, "ωB97M-V on a cluster": 1.62}, "agreement": "The slab's 3 methods with dispersion agree on the sign, and span 0.16 eV, or 13% of r²SCAN+rVV10's value. RPBE, without dispersion, has the same sign as r²SCAN+rVV10.", "zero_point_term_to_add_eV": {"r²SCAN+rVV10": -0.02}}, {"quantity": "reverse barrier", "definition": "The energy of the saddle less that of the path's end.", "eV": {"r²SCAN+rVV10": 2.01, "HSE06-D3(BJ)": 2.07, "rev-vdW-DF2": 1.87, "RPBE": 2.32, "ωB97M-V on a cluster": 2.36}, "agreement": "The slab's 3 methods with dispersion span 0.20 eV, or 10% of r²SCAN+rVV10's value.", "zero_point_term_to_add_eV": {"r²SCAN+rVV10": -0.07}}, {"quantity": "largest rise", "definition": "Each method's own largest rise from one state to a later one, between the reactants and the products, among the states that it calculated. In r²SCAN+rVV10 it's from the path's start to the saddle.", "eV": {"r²SCAN+rVV10": 1.44, "HSE06-D3(BJ)": 1.64, "rev-vdW-DF2": 1.43, "RPBE": 1.79, "ωB97M-V on a cluster": 1.82}, "agreement": "The slab's 3 methods with dispersion span 0.21 eV, or 15% of r²SCAN+rVV10's value.", "zero_point_term_to_add_eV": {"r²SCAN+rVV10": -0.05}}, {"quantity": "adsorption energy", "definition": "The energy of the path's start less that of the reactants apart. It's negative where the gas binds, before it reacts. Only places near the reacting sites were searched.", "eV": {"r²SCAN+rVV10": -0.19, "HSE06-D3(BJ)": -0.22, "rev-vdW-DF2": -0.18, "RPBE": 0.05, "ωB97M-V on a cluster": -0.2}, "agreement": "The slab's 3 methods with dispersion agree on the sign, and span 0.04 eV, or 21% of r²SCAN+rVV10's value. RPBE, without dispersion, has the opposite sign to r²SCAN+rVV10.", "zero_point_term_to_add_eV": {"r²SCAN+rVV10": 0.03}}, {"quantity": "reaction energy", "definition": "The energy of the products apart less that of the reactants apart. It's negative where the step releases energy. The surface after was relaxed from this path's end, and may not be in its lowest form.", "eV": {"r²SCAN+rVV10": -0.57, "HSE06-D3(BJ)": -0.4, "rev-vdW-DF2": -0.43, "RPBE": -0.66, "ωB97M-V on a cluster": -0.51}, "agreement": "The slab's 3 methods with dispersion agree on the sign, and span 0.17 eV, or 30% of r²SCAN+rVV10's value. RPBE, without dispersion, has the same sign as r²SCAN+rVV10.", "zero_point_term_to_add_eV": {"r²SCAN+rVV10": 0.05}}, {"quantity": "reaction energy before anything leaves", "definition": "The energy of the path's end less that of the reactants apart.", "eV": {"r²SCAN+rVV10": -0.76, "HSE06-D3(BJ)": -0.65, "rev-vdW-DF2": -0.62, "RPBE": -0.53, "ωB97M-V on a cluster": -0.74}, "agreement": "The slab's 3 methods with dispersion agree on the sign, and span 0.14 eV, or 18% of r²SCAN+rVV10's value. RPBE, without dispersion, has the same sign as r²SCAN+rVV10.", "zero_point_term_to_add_eV": {"r²SCAN+rVV10": 0.05}}, {"quantity": "desorption energy of what leaves", "definition": "The energy of the products apart less that of the path's end. It includes the surface's relaxation afterwards, and no barrier to it was searched for.", "eV": {"r²SCAN+rVV10": 0.19, "HSE06-D3(BJ)": 0.26, "rev-vdW-DF2": 0.18, "RPBE": -0.13, "ωB97M-V on a cluster": 0.23}, "agreement": "The slab's 3 methods with dispersion agree on the sign, and span 0.08 eV, or 42% of r²SCAN+rVV10's value. RPBE, without dispersion, has the opposite sign to r²SCAN+rVV10.", "zero_point_term_to_add_eV": {"r²SCAN+rVV10": -0.01}}], "rate_constants": {"about": "log₁₀ of rates in s⁻¹ over one saddle at one site, by harmonic transition-state theory. Each takes its method's energies, and r²SCAN+rVV10's quantum vibrations of the atoms that the zero-point terms cover, with those under 50 cm⁻¹ raised to that. The spread is that of the methods with dispersion. It isn't the whole error, since tunnelling, other paths, anharmonic motion and the other atoms' entropy are left out. None is given where a barrier is too low for the theory, or from a molecule that the method binds by under 3kT. They haven't been checked against measurements, and aren't rates of growth or etching.", "tables": [{"of": "From the gas over the saddle. It's for a free site and an ideal gas at 1 Torr, and holds while adsorbed molecules mostly desorb again. None is given where they would mostly fill the site.", "rates": [{"celsius": 25, "log10_per_second": {"r²SCAN+rVV10": -18.1, "HSE06-D3(BJ)": -20.9, "rev-vdW-DF2": -18.1, "RPBE": -27.2, "ωB97M-V on a cluster": -24.4}, "spread_in_decades": 6.3}, {"celsius": 250, "log10_per_second": {"r²SCAN+rVV10": -9.2, "HSE06-D3(BJ)": -10.8, "rev-vdW-DF2": -9.2, "RPBE": -14.4, "ωB97M-V on a cluster": -12.7}, "spread_in_decades": 3.5}, {"celsius": 600, "log10_per_second": {"r²SCAN+rVV10": -4.3, "HSE06-D3(BJ)": -5.3, "rev-vdW-DF2": -4.3, "RPBE": -7.4, "ωB97M-V on a cluster": -6.4}, "spread_in_decades": 2.1}]}, {"of": "From the path's start over the saddle. The molecule can desorb instead, so this doesn't rank gases by how readily they react.", "rates": [{"celsius": 25, "log10_per_second": {"r²SCAN+rVV10": -11.9, "HSE06-D3(BJ)": -15.2, "rev-vdW-DF2": -11.6, "RPBE": null, "ωB97M-V on a cluster": -18.3}, "spread_in_decades": 6.7}, {"celsius": 250, "log10_per_second": {"r²SCAN+rVV10": -1.9, "HSE06-D3(BJ)": -3.8, "rev-vdW-DF2": -1.8, "RPBE": null, "ωB97M-V on a cluster": -5.6}, "spread_in_decades": 3.8}]}, {"of": "Backwards from the path's end over the saddle. The molecule can desorb instead, so this doesn't rank gases by how readily they react.", "rates": [{"celsius": 25, "log10_per_second": {"r²SCAN+rVV10": -20.5, "HSE06-D3(BJ)": -21.4, "rev-vdW-DF2": -18.0, "RPBE": null, "ωB97M-V on a cluster": -26.4}, "spread_in_decades": 8.4}, {"celsius": 250, "log10_per_second": {"r²SCAN+rVV10": -6.3, "HSE06-D3(BJ)": -6.8, "rev-vdW-DF2": -4.9, "RPBE": null, "ωB97M-V on a cluster": -9.6}, "spread_in_decades": 4.7}, {"celsius": 600, "log10_per_second": {"r²SCAN+rVV10": null, "HSE06-D3(BJ)": 1.0, "rev-vdW-DF2": null, "RPBE": null, "ωB97M-V on a cluster": -0.7}}]}]}, "notes": ["A separate search over sites and conformers found no product of this equation alone that lies more than 0.05 eV below this path's."], "states": {"about": "All of these are r²SCAN+rVV10's, unless a key names another method. An atom's number is its place in the cell, and a bonded neighbour is any atom within about 1.3 times the sum of the covalent radii, which at a saddle can be a mere contact. Energies count from the surface before the step, with any arriving gas far away. An imaginary wavenumber is from DFT's curvature along a direction that the optimiser's model gave, so its size is roughly a lower limit. Stiff vibrations are the harmonic ones above 1300 cm⁻¹, of the atoms around the reacting bonds alone. A slab's gap and edges are those of the whole thin slab at its k-points, surface states and underside included, so they aren't the material's own. Those points omit Γ, so they can overstate even the slab's gap, and serve only to compare states. Where a molecule has no bound empty level, its LUMO is a state of its box. The dipole is the whole cell's, and is positive where its positive end is on top. Bader's charges are left out where their basins were doubtful, and on a slab with covalent bonds between like atoms, where their signs can mislead. Hirshfeld's are on another scale, and are usually several times smaller. ", "in_order": [{"state": "the surface before the step", "is": "a minimum", "lengths_Å": {"Si72–Ge46": 2.35}, "bonded_neighbours_Å": {"Ge46": "Si72 2.35, Ge39 2.44, Ge40 2.44, Ge37 2.44", "Si72": "F74 1.58, F75 1.58, F73 1.58, Ge46 2.35"}, "hirshfeld_charges_e": {"Ge46": -0.02, "Si72": 0.48}, "gap_eV": {"r²SCAN+rVV10": 1.49, "HSE06-D3(BJ)": 1.82}, "band_edges_from_the_vacuum_eV": {"r²SCAN+rVV10": {"highest_filled": -5.08, "lowest_empty": -3.59}, "HSE06-D3(BJ)": {"highest_filled": -5.27, "lowest_empty": -3.45}}, "dipole_e_Å": -0.27}, {"state": "the arriving gas", "is": "a molecule of HCl", "lengths_Å": {"Cl76–H77": 1.28}, "stiff_vibrations_per_cm": [2979], "bonded_neighbours_Å": {"Cl76": "H77 1.28", "H77": "Cl76 1.28"}, "hirshfeld_charges_e": {"Cl76": -0.11, "H77": 0.11}, "homo_lumo_gap_eV": {"r²SCAN+rVV10": 7.79, "HSE06-D3(BJ)": 8.3}}, {"state": "the path's start", "is": "a minimum", "energy_eV": -0.19, "lengths_Å": {"Si72–Cl76": 4.39, "Ge46–H77": 4.76, "Cl76–H77": 1.28, "Si72–Ge46": 2.35}, "stiff_vibrations_per_cm": [2901], "bonded_neighbours_Å": {"Ge46": "Si72 2.35, Ge40 2.44, Ge39 2.44, Ge37 2.45", "Si72": "F75 1.58, F74 1.58, F73 1.60, Ge46 2.35", "Cl76": "H77 1.28", "H77": "Cl76 1.28"}, "hirshfeld_charges_e": {"Ge46": -0.02, "Si72": 0.48, "Cl76": -0.08, "H77": 0.09}, "gap_eV": {"r²SCAN+rVV10": 1.48, "HSE06-D3(BJ)": 1.82}, "dipole_e_Å": -0.31}, {"state": "the saddle", "is": "a saddle", "energy_eV": 1.25, "lengths_Å": {"Si72–Cl76": 2.57, "Ge46–H77": 1.91, "Cl76–H77": 1.71, "Si72–Ge46": 2.69}, "angles_deg": {"H77–Cl76–Si72": 39, "Ge46–Si72–Cl76": 86, "Cl76–H77–Ge46": 163, "Si72–Ge46–H77": 38}, "imaginary_wavenumber_per_cm": 721, "stiff_vibrations_per_cm": [1412], "bonded_neighbours_Å": {"Ge46": "H77 1.91, Ge39 2.45, Ge37 2.45, Ge40 2.45, Si72 2.69", "Si72": "F73 1.57, F74 1.57, F75 1.60, H77 1.66, Cl76 2.57, Ge46 2.69", "Cl76": "Si72 2.57", "H77": "Si72 1.66, Ge46 1.91"}, "hirshfeld_charges_e": {"Ge46": 0.05, "Si72": 0.5, "Cl76": -0.16, "H77": -0.02}, "gap_eV": {"r²SCAN+rVV10": 1.49, "HSE06-D3(BJ)": 1.82}, "dipole_e_Å": -0.52}, {"state": "the path's end", "is": "a minimum", "energy_eV": -0.76, "lengths_Å": {"Si72–Cl76": 2.0, "Ge46–H77": 1.55, "Cl76–H77": 3.3, "Si72–Ge46": 4.66}, "stiff_vibrations_per_cm": [2035], "bonded_neighbours_Å": {"Ge46": "H77 1.55, Ge39 2.44, Ge40 2.44, Ge37 2.44", "Si72": "F74 1.56, F73 1.57, F75 1.57, Cl76 2.00", "Cl76": "Si72 2.00", "H77": "Ge46 1.55"}, "hirshfeld_charges_e": {"Ge46": 0.05, "Si72": 0.59, "Cl76": -0.04, "H77": -0.07}, "gap_eV": {"r²SCAN+rVV10": 1.48, "HSE06-D3(BJ)": 1.82}, "dipole_e_Å": -0.04}, {"state": "the surface after the step", "is": "a minimum", "lengths_Å": {"Ge46–H77": 1.54}, "stiff_vibrations_per_cm": [2038], "bonded_neighbours_Å": {"Ge46": "H77 1.54, Ge40 2.44, Ge39 2.44, Ge37 2.44", "H77": "Ge46 1.54"}, "hirshfeld_charges_e": {"Ge46": 0.05, "H77": -0.06}, "gap_eV": {"r²SCAN+rVV10": 1.49, "HSE06-D3(BJ)": 1.82}, "band_edges_from_the_vacuum_eV": {"r²SCAN+rVV10": {"highest_filled": -4.69, "lowest_empty": -3.2}, "HSE06-D3(BJ)": {"highest_filled": -4.87, "lowest_empty": -3.05}}, "dipole_e_Å": 0.0}, {"state": "the leaving gas", "is": "a molecule of SiClF₃", "lengths_Å": {"Si72–Cl76": 2.0}, "bonded_neighbours_Å": {"Si72": "F75 1.57, F73 1.57, F74 1.57, Cl76 2.00", "Cl76": "Si72 2.00"}, "hirshfeld_charges_e": {"Si72": 0.6, "Cl76": -0.06}, "homo_lumo_gap_eV": {"r²SCAN+rVV10": 8.68, "HSE06-D3(BJ)": 9.21}}]}, "structures": {"about": "Positions in Å of the reacting groups and the atoms that hold them, with the vacuum along +z. The minima and saddles are r²SCAN+rVV10's. The slab is periodic in its plane, so two bonded atoms may be printed a cell apart.", "the path's start": "Ge37 1.99 8.09 14.05; Ge39 4.00 4.60 14.05; Ge40 6.03 8.10 14.05; Ge46 4.02 6.93 14.79; Si72 3.98 6.93 17.14; F73 5.38 6.51 17.77; F74 3.66 8.36 17.74; F75 2.92 5.93 17.74; Cl76 7.63 8.89 18.59; H77 6.83 7.89 18.50", "the saddle": "Ge37 1.96 8.10 14.08; Ge39 4.00 4.57 14.08; Ge40 6.05 8.10 14.09; Ge46 4.00 6.92 14.76; Si72 3.47 6.61 17.37; F73 4.13 5.44 18.20; F74 2.79 7.76 18.20; F75 2.18 5.86 16.79; Cl76 5.67 7.88 17.78; H77 4.69 7.32 16.50", "the path's end": "Ge37 2.01 8.08 14.05; Ge39 4.01 4.61 14.08; Ge40 6.01 8.08 14.06; Ge46 4.01 6.92 14.84; Si72 4.57 5.15 19.11; F73 4.83 4.03 20.17; F74 3.59 6.20 19.73; F75 3.87 4.50 17.87; Cl76 6.28 6.02 18.58; H77 4.00 6.95 16.38"}, "run_times": ["relaxations with the learned potential PET-MAD and D3(BJ) (75 atoms): 38 s on 8 vCPUs (AMD EPYC).", "search for the step's paths with the learned potential PET-MAD and D3(BJ) (77 atoms): 1,274 s on 16 vCPUs (Intel Xeon).", "starts for a second search with the learned potential PET-MAD and D3(BJ) (77 atoms): 345 s on 8 vCPUs (AMD EPYC).", "searches for saddles and their ends with a learned potential, and not DFT (77 atoms): 124 s on one shared H100.", "single points on a second search's paths with the learned potential PET-MAD and D3(BJ) (77 atoms): 56 s on 4 vCPUs (Intel Xeon).", "search for the lowest product with the learned potential PET-MAD and D3(BJ) (77 atoms): 96 s on 16 vCPUs (Intel Xeon).", "first guesses at the step's saddles with the learned potential PET-MAD and D3(BJ) (77 atoms): 309 s on 16 vCPUs (AMD EPYC).", "relaxations with a learned potential, and not DFT (72 atoms): 4 s on one shared H100.", "checks of the proposed structures with the learned potential PET-MAD and D3(BJ) (77 atoms): 34 s on 8 vCPUs (Intel Xeon).", "single points of a molecule or a capped cluster in HSE06-D3(BJ), ωB97M-V, r²SCAN+rVV10, in a triple-zeta basis, in PySCF, 4 runs (17 to 19 atoms): 117 to 146 s each on 16 vCPUs (AMD EPYC).", "single points of a molecule or a capped cluster in HSE06-D3(BJ), ωB97M-V, r²SCAN+rVV10, in a triple-zeta basis, in PySCF, 3 runs (2 to 14 atoms): 6 to 77 s each on 8 vCPUs (AMD EPYC)."]}